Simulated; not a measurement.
{"formula": "Rb2NbS3", "space_group": "P-1", "property": "effective masses", "method": {"name": "r²SCAN+rVV10 without spin–orbit coupling or phonons, as the bare bands' conductivity masses, averaged over each edge's carriers at 300 K", "program": "The DFT code and BoltzTraP2 26.3.1", "known_error": "We have no test on bands as narrow as its holes', whose masses depend strongly on the functional, and whose real carriers often hop as small polarons, while in our tests the electrons' masses of 12 semiconductors were 8% off HSE06's."}, "notes": ["A carrier's mass is the harmonic mean over directions.", "The distance to the next band is the least at one k-point, among the states within 0.1 eV of the edge.", "Coordinates of k are in the reciprocal axes of the conventional cell.", "The remaining notes are on the crystal's structure and ground state.", "The gap in r²SCAN+rVV10 is typically 20 to 30% too narrow, by our tests."], "values": {"electron_mass_mₑ": 2.4, "electron_masses_by_direction_mₑ": {"at 15° from [1−1−1]": 1.3, "at 9° from [110]": 3.5, "at 15° from [1−11]": 4.7}, "electron_density_of_states_mass_mₑ": 2.5, "effective_density_of_conduction_states_at_300_K_per_cm3": 1e+20, "conduction_bottom_at": "Γ", "distance_to_the_next_conduction_band_eV": 0.4, "hole_mass_mₑ": 5.5, "hole_masses_by_direction_mₑ": {"at 4° from a": 2.4, "at 20° from the normal to the ac plane": 11, "at 18° from [1−1−1]": 27}, "hole_density_of_states_mass_mₑ": 7.5, "effective_density_of_valence_states_at_300_K_per_cm3": 5.2e+20, "valence_top_at": "zone-boundary point k = (0.5, 0.5, 0)", "distance_to_the_next_valence_band_eV": 1.58}, "structure": {"cell": {"a": 7.019, "b": 7.513, "c": 8.509, "alpha": 74.02, "beta": 68.73, "gamma": 65.91}, "sites": [["Rb", "2i", 0.083, 0.1946, 0.1464], ["Rb", "2i", 0.3393, 0.5659, 0.3075], ["Nb", "2i", 0.3748, 0.053, 0.6714], ["S", "2i", 0.16, 0.3676, 0.7219], ["S", "2i", 0.2708, 0.944, 0.4881], ["S", "2i", 0.3921, 0.823, 0.9093]], "relaxed_in": "r²SCAN+rVV10", "starting_structure": "a calculated one from the Open Quantum Materials Database"}, "ground_state": {"method": "r²SCAN+rVV10", "program": "dft", "energy_above_hull_meV_per_atom": 31, "magnetic_order": "none"}, "run_times": {"this_property": ["r²SCAN+rVV10 single point with band energies, 5 runs (12 atoms, 36 k-points): from 9 s (bands at 55 k-points) to 19 s (bands at 303 k-points) on 16 vCPUs, summing to 73 s.", "BoltzTraP2, band interpolation and Boltzmann transport (12 atoms, 3 bands, 403 irreducible k-points): 5 s on 4 vCPUs (AMD EPYC).", "Together these used 20 vCPU-minutes."]}}